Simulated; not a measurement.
{"formula": "Sc3CoIn3Ge2", "space_group": "P-62m", "property": "orbital make-up of the electronic states", "method": {"name": "r²SCAN, with Löwdin's projections of the states", "program": "our DFT code", "known_error": "In our tests on 61 crystals, our DFT code and VASP agreed within 0.05 eV on a centre and 1 point on a share nine times in ten, but another choice of orbitals often changes a share by 10 to 60% of itself, and typically moves a centre by 0.1 eV, or by 0.3 for an early metal's d and 0.7 for a metal's p."}, "notes": ["Our DFT code projects the states on free atoms' orbitals, made orthogonal by Löwdin's method, and our own script averages over energy, so counts and shares are approximate.", "A shell's centre is the mean energy of the middle 80% of its filled states, over all its element's atoms, and its marks are the means around their 10% and 90% points. Its count includes its share of the bonds, so a formally empty shell has one too.", "Energies are from the Fermi level, and states are counted down to −12 eV, or −17 for Sc 3d, In 5s, In 5p, Ge 4s and Ge 4p. A shell may have gaps between its marks, so its centre is a mean and needn't be a level. Weight in a distant band can pull a mark far out, and the centre too.", "Densities of states are of both spins, and are converged to about 5%, except beside narrow peaks and in dips. Those at the Fermi level are averaged over about 0.1 eV, so beside a steep edge they take in its tail.", "The rest of the states lies in shells that aren't named, such as most elements' outer s, or in no orbital, as between the atoms. Most metals' empty p shells aren't projected on, so their neighbours' counts and shares take in part of that weight.", "The d shell of Sc is wide enough to take in part of the neighbours' states, so its weight in the filled states and at the Fermi level can be too high.", "These states are calculated without spin–orbit coupling, which would split In 5p.", "The remaining notes are on the crystal's structure and ground state.", "r²SCAN puts the magnetic metals Cr, Fe and Co too low in energy beside many of their compounds, so one that has been made can seem unstable, most of all where that element is among its competing phases."], "caution": "The crystal's structure or ground state is in some doubt; see the notes after the results.", "values": {"filled_shells": {"Sc 3d": {"electrons_per_atom": 1.9, "centre_eV": -2.13, "lower_mark_eV": -6.1, "upper_mark_eV": -0.4}, "Co 3d": {"electrons_per_atom": 8.0, "centre_eV": -1.77, "lower_mark_eV": -2.9, "upper_mark_eV": -1.1}, "In 5s": {"electrons_per_atom": 1.1, "centre_eV": -6.66, "lower_mark_eV": -10.2, "upper_mark_eV": -2.4}, "In 5p": {"electrons_per_atom": 2.3, "centre_eV": -3.89, "lower_mark_eV": -9.0, "upper_mark_eV": -1.2}, "Ge 4s": {"electrons_per_atom": 1.3, "centre_eV": -9.26, "lower_mark_eV": -10.9, "upper_mark_eV": -4.5}, "Ge 4p": {"electrons_per_atom": 3.2, "centre_eV": -3.31, "lower_mark_eV": -6.6, "upper_mark_eV": -1.3}}, "states_at_the_fermi_level_per_eV_per_atom": 0.3, "mean_states_per_eV_per_atom_in_ranges_from_the_fermi_level": {"−1.5 to 0 eV": 0.56, "−0.3 to 0 eV": 0.29, "0 to 0.3 eV": 0.47, "0 to 1.5 eV": 0.7}, "shares_at_the_fermi_level_percent": {"Sc 3d": 61, "In 5p": 14, "Co 3d": 14, "Ge 4p": 5, "In 5s": 2, "Ge 4s": 1, "the rest": 5}, "states_at_the_fermi_level_per_eV_per_atom_of_its_element": {"Sc 3d": 0.54, "Co 3d": 0.36, "In 5s": 0.013, "In 5p": 0.12, "Ge 4s": 0.012, "Ge 4p": 0.066}}, "structure": {"cell": {"a": 7.049, "c": 4.029}, "sites": [["Sc", "3f", 0.397, 0, 0], ["Co", "1a", 0, 0, 0], ["In", "3g", 0.755, 0, 0.5], ["Ge", "2d", "1/3", "2/3", 0.5]], "relaxed_in": "r²SCAN", "starting_structure": "a calculated one from the Alexandria database"}, "ground_state": {"method": "r²SCAN", "program": "our DFT code", "energy_above_hull_meV_per_atom": 76, "magnetic_order": "antiferromagnetic"}, "notes_on_the_results": {"notes": ["Within 1.5 eV of the Fermi level the density of states, per eV and atom and averaged over about 0.1 eV, is highest (1.25) at −1.25 eV. It stays above half of that from −2.63 to −0.93 eV, which reaches beyond those 1.5 eV. Within 1.5 eV of the Fermi level it is lowest (0.21) at −0.50 eV.", "The remaining notes are on the crystal's structure and ground state.", "Only some starts reach its moments, and DFT often gives such a metal moments that the real one lacks, so this one's may not be real."]}, "run_times": {"this_property": ["Our DFT code, r²SCAN single point with density of states (18 atoms, 180 k-points, 968-point k-mesh for the density of states, spin-polarised): 3.6 min on 16 vCPUs (Intel Xeon)."]}}